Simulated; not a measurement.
{"material": "amorphous SiO₂/largely crystalline HfO₂ with an oxide layer of 50% Gd and 50% La, at 10.9×10¹⁴ cations/cm²", "family": "thinner and thicker dipole layers between amorphous silica and largely crystalline hafnia", "design": {"dopant": "Gd", "codopant": "La", "share": 50, "cations": 12}, "added_cations_1e14_per_cm2": {"Gd": 5.44, "La": 5.44}, "method": "Learned potentials made this structure. NEP89 quenched the two films, and PET-MAD relaxed them, and then, with every mass set to 25 u, melted the middle of the stack at 5000 K, held it at 3200 K for 4.5 ps, cooled it to 1400 K in 9 ps and then to 100 K, and relaxed it. r²SCAN in VASP at 420 eV (PAW, Γ point, dipole correction) then relaxed it for up to 12 steps, towards 0.12 eV/Å. Atoms tagged 0 stayed where the potentials put them, and those tagged 2 moved as one body. A threshold shift is the vacuum step of a blank, which is the same stack with a layer of HfO₂, less this stack's. The learned potential is poor for open 4f shells, so it melted Y in place of Gd, and only the DFT relaxation tells the two apart. There Gd is trivalent, with its 4f electrons held in the core, so their levels are left out of the gap. Our DFT code has no PAW file of Eu, Gd or Yb with 4f in the core, so VASP calculated these cells. The undoped ones are our DFT code's. The blank's layer has as many cations as this one. What HSE06 adds to the blank is taken from a blank with eight. No cell was tested for whether bonds still join the silica to the hafnia.", "check_against_measurements": "At this dose the method failed its check. With La, Al and Y, mean shifts from the blank were 0.37 V off, where predicting no shift gives 0.29, though the three came out in the measured order. From the stack with no layer, which wasn't the check's zero, they were 0.20 V off. The measured values were interpolated or scaled from other doses, and the other elements and quantities are unchecked at this one. Measured with Gd alone, in other stacks: about −0.35 V from a cap of unknown dose, though +0.11 V without the gate's silicon overlayer (Caraveo-Frescas et al., Applied Physics Letters, 2012). Measured with La alone, in other stacks: −55 mV for each 10¹⁴/cm² (Suarez-Segovia et al., IEEE Electron Device Letters), and −0.35 V from a cap of unknown dose (Sato et al., VLSI Symposium 2008).", "limits": "There is no silicon channel, gate metal or fixed charge, and the layer was put at the interface by hand. The potentials have no explicit long-range electrostatics. PET-MAD's energies favour large dipoles more than r²SCAN's do, so it probably exaggerates differences between layers. The slab's free faces can set its gap. The melt's height is fixed by an assumed volume for each oxide, which the added thickness mostly repeats.", "note": "This is one small glass. Its step scatters from glass to glass by 0.6 to 1.2 V, depending on the layer, so only the mean of many is a prediction. A state's shares are of its weight inside VASP's PAW spheres, and another division would give other shares.", "zero_of_the_shifts": "The blank only adds HfO₂ to HfO₂, which should shift nothing, yet its vacuum step lies 0.41 ± 0.05 V from that of the stack with no layer, for an unknown cause. So the zero of these shifts is unsure by about that much, and those from the blank were mostly more negative than the measured ones.", "threshold_shift_of_all_cells_V": {"mean": -0.717, "standard_error": 0.077, "cells": 127, "mean_from_the_stack_with_no_layer": -0.307}, "r2SCAN": {"vacuum_step_hafnia_less_silica_eV": -0.79, "slab_gap_eV": 4.105, "highest_filled_state_shares": {"O": 0.91, "Si": 0.0, "Hf": 0.03, "La": 0.04, "Gd": 0.02}, "lowest_empty_state_shares": {"O": 0.14, "Si": 0.0, "Hf": 0.86, "La": 0.0, "Gd": 0.0}, "threshold_shift_V": -0.775, "largest_force_left_eV_per_angstrom": 0.125, "dopants": {"Gd": {"effective_coordination_number": 5.96, "oxygen_bond_angstrom": 2.312, "share_of_its_oxygens_on_Si": 0.27, "share_of_its_oxygens_on_Hf": 0.62}, "La": {"effective_coordination_number": 5.55, "oxygen_bond_angstrom": 2.432, "share_of_its_oxygens_on_Si": 0.65, "share_of_its_oxygens_on_Hf": 0.39}}, "Si_O_Si_bridges": 40, "oxygens_on_one_Si": 16, "O_O_bonds": 0}, "structure_from_the_learned_potentials": {"cell_angstrom": [10.5, 10.5, 31.0], "elements": "O O O O O O Si O O O O O Si Si O O Si O O Si O O Si Si O O O Si O Si Si O O O O O Si O O O Si O O Si Si Si O Si Si Si Si Si O O Si Si O O O O O Si O O Si O O O O O O O Hf O Hf Hf O Hf Hf Hf O Hf O O O O O O O Hf Hf O Hf Hf O O O O Hf O O O Hf O O O O Hf O O O O O Hf O O O Hf Hf Hf O Hf O O O Hf Hf O O O O O O O O O O Hf Hf O O O Hf O O O O O O La La La La O Gd O La Gd O O Gd O O O O O Gd Gd Gd O La O O O", "tags": "110111010000111101000011111101010110011010100010111110011111100110000001211121212222122121212111212211212112111221112111122221221122122221211122111111111111111111111111111111", "positions_angstrom": [[7.112, 0.874, 11.201], [5.277, 9.749, 15.721], [5.738, 10.232, 6.34], [10.294, 9.486, 20.1], [9.987, 6.133, 14.213], [5.105, 8.032, 11.104], [6.43, 6.566, 7.568], [0.396, 9.542, 11.36], [1.25, 0.537, 7.453], [0.655, 1.933, 5.332], [3.642, 8.702, 6.778], [6.142, 5.999, 9.09], [5.461, 4.37, 12.227], [5.034, 6.692, 10.128], [10.042, 1.386, 9.159], [4.303, 3.443, 12.787], [0.728, 7.141, 7.969], [2.267, 1.772, 9.528], [9.621, 7.134, 5.422], [8.644, 1.46, 8.307], [10.139, 5.967, 7.726], [3.02, 0.403, 5.66], [0.32, 5.557, 12.921], [0.1, 0.001, 12.672], [8.621, 8.634, 15.129], [8.043, 9.268, 17.641], [9.744, 7.243, 17.267], [9.929, 2.84, 13.574], [0.461, 9.756, 5.227], [5.461, 9.197, 14.232], [0.999, 1.764, 8.489], [0.054, 6.864, 11.872], [2.16, 6.698, 7.316], [0.95, 7.536, 9.539], [4.988, 1.933, 10.017], [4.944, 6.432, 6.853], [1.363, 0.512, 5.836], [7.581, 2.385, 9.166], [5.975, 7.662, 14.139], [7.773, 0.113, 8.081], [3.724, 0.991, 9.659], [8.379, 9.39, 5.91], [6.321, 5.178, 13.413], [7.14, 9.61, 6.968], [4.124, 10.233, 6.717], [3.674, 7.267, 7.489], [10.416, 0.468, 15.995], [10.28, 2.947, 6.317], [0.948, 8.009, 11.076], [8.456, 8.045, 16.627], [3.859, 8.938, 11.631], [6.555, 2.195, 10.421], [10.058, 4.148, 12.534], [0.056, 8.493, 7.373], [9.87, 8.713, 5.921], [7.562, 10.17, 12.152], [2.479, 8.036, 11.677], [7.703, 8.706, 11.562], [1.888, 5.392, 13.116], [9.0, 10.393, 12.936], [6.561, 3.523, 11.337], [9.252, 5.818, 6.37], [8.962, 2.128, 6.855], [4.802, 5.508, 11.196], [1.281, 10.281, 15.41], [9.746, 4.379, 5.726], [3.961, 7.389, 9.084], [6.796, 8.162, 7.631], [7.65, 5.815, 6.775], [4.055, 0.388, 8.211], [0.745, 3.134, 7.633], [3.615, 10.298, 10.78], [5.172, 6.674, 24.243], [1.697, 6.87, 22.094], [5.922, 5.539, 15.445], [5.229, 5.531, 20.279], [5.172, 2.79, 25.716], [6.772, 8.143, 21.657], [3.422, 4.086, 25.346], [5.379, 0.414, 20.391], [1.672, 2.791, 25.718], [6.923, 9.337, 25.344], [10.422, 0.307, 23.958], [6.922, 2.836, 23.762], [5.229, 6.849, 22.143], [5.175, 8.042, 25.714], [5.172, 10.482, 25.768], [5.208, 5.661, 18.262], [3.42, 2.835, 23.761], [0.059, 8.159, 21.649], [3.422, 9.337, 25.344], [5.243, 4.084, 21.738], [6.92, 4.086, 25.346], [10.334, 2.841, 21.647], [3.611, 6.808, 20.288], [4.965, 9.392, 21.648], [3.422, 0.308, 23.954], [4.114, 9.236, 13.234], [8.67, 6.672, 24.244], [10.426, 8.087, 23.757], [1.664, 1.653, 22.07], [6.686, 7.051, 19.964], [10.422, 9.334, 25.345], [4.952, 10.19, 18.604], [3.423, 5.559, 23.957], [6.89, 4.248, 19.736], [5.202, 1.656, 22.081], [1.672, 6.672, 24.242], [8.668, 7.358, 21.998], [4.368, 6.83, 16.084], [2.565, 9.023, 19.82], [8.673, 8.041, 25.715], [8.672, 10.483, 25.773], [7.058, 3.032, 21.561], [0.176, 6.854, 20.097], [4.459, 4.255, 15.496], [10.423, 2.834, 23.764], [6.899, 3.118, 17.982], [1.576, 0.295, 20.368], [3.434, 2.931, 21.534], [7.176, 9.766, 20.583], [5.173, 1.423, 24.243], [3.423, 8.086, 23.759], [1.672, 5.232, 25.769], [5.172, 5.232, 25.771], [1.93, 5.712, 20.28], [1.672, 1.422, 24.246], [8.674, 2.792, 25.719], [3.428, 1.375, 20.17], [3.468, 4.273, 19.898], [8.668, 5.232, 25.772], [6.921, 5.558, 23.956], [1.457, 4.089, 21.405], [6.926, 8.087, 23.758], [1.672, 8.041, 25.713], [6.925, 0.31, 23.956], [1.673, 10.482, 25.771], [3.308, 8.29, 21.64], [10.421, 4.086, 25.348], [8.318, 1.678, 17.579], [1.62, 9.482, 22.034], [8.64, 1.678, 22.13], [8.674, 1.424, 24.247], [10.42, 5.559, 23.958], [0.952, 9.773, 13.853], [6.898, 1.758, 19.938], [0.22, 3.306, 14.944], [2.244, 2.887, 17.237], [1.953, 5.417, 15.765], [5.464, 8.065, 17.784], [8.09, 0.54, 15.428], [8.025, 7.187, 13.191], [2.681, 7.196, 14.604], [9.797, 4.188, 18.071], [0.276, 2.141, 17.591], [1.517, 0.317, 18.284], [2.696, 3.298, 14.371], [1.092, 8.322, 18.261], [7.228, 6.963, 16.578], [7.175, 4.292, 16.421], [10.406, 5.235, 16.239], [8.499, 2.295, 13.982], [6.559, 10.195, 13.478], [0.364, 1.622, 12.793], [1.856, 6.179, 18.322], [1.704, 8.863, 16.146], [8.588, 0.265, 19.354], [3.398, 4.759, 17.429], [3.552, 1.031, 17.412], [8.848, 4.167, 21.374], [8.726, 5.753, 19.448], [5.128, 2.502, 17.662], [10.451, 1.719, 19.924], [2.511, 0.831, 15.389]]}, "structure_after_r2SCAN": {"cell_angstrom": [10.5, 10.5, 31.0], "elements": "O O O O O O Si O O O O O Si Si O O Si O O Si O O Si Si O O O Si O Si Si O O O O O Si O O O Si O O Si Si Si O Si Si Si Si Si O O Si Si O O O O O Si O O Si O O O O O O O Hf O Hf Hf O Hf Hf Hf O Hf O O O O O O O Hf Hf O Hf Hf O O O O Hf O O O Hf O O O O Hf O O O O O Hf O O O Hf Hf Hf O Hf O O O Hf Hf O O O O O O O O O O Hf Hf O O O Hf O O O O O O La La La La O Gd O La Gd O O Gd O O O O O Gd Gd Gd O La O O O", "tags": "110111010000111101000011111101010110011010100010111110011111100110000001211121212222122121212111212211212112111221112111122221221122122221211122111111111111111111111111111111", "positions_angstrom": [[7.135, 0.851, 10.995], [5.557, 9.798, 15.511], [5.738, 10.232, 6.34], [10.211, 9.543, 19.857], [10.076, 6.159, 14.108], [5.134, 8.083, 11.053], [6.43, 6.566, 7.568], [0.461, 9.616, 11.168], [1.25, 0.537, 7.453], [0.655, 1.933, 5.332], [3.642, 8.702, 6.778], [6.142, 5.999, 9.09], [5.53, 4.358, 12.143], [5.046, 6.711, 10.122], [10.041, 1.381, 9.158], [4.382, 3.385, 12.642], [0.728, 7.141, 7.969], [2.272, 1.79, 9.513], [9.621, 7.134, 5.422], [8.644, 1.46, 8.307], [10.139, 5.967, 7.726], [3.02, 0.403, 5.66], [0.336, 5.564, 12.782], [0.123, 0.063, 12.482], [8.604, 8.621, 14.89], [8.067, 9.33, 17.405], [9.7, 7.276, 17.044], [9.897, 2.873, 13.434], [0.461, 9.756, 5.227], [5.56, 9.147, 14.049], [0.999, 1.764, 8.489], [0.067, 6.936, 11.8], [2.16, 6.698, 7.316], [0.996, 7.531, 9.503], [4.993, 1.997, 9.937], [4.944, 6.432, 6.853], [1.363, 0.512, 5.836], [7.584, 2.446, 9.067], [6.044, 7.608, 13.944], [7.773, 0.113, 8.081], [3.737, 1.035, 9.639], [8.379, 9.39, 5.91], [6.419, 5.162, 13.286], [7.14, 9.61, 6.968], [4.124, 10.233, 6.717], [3.674, 7.267, 7.489], [10.359, 0.452, 15.729], [10.28, 2.947, 6.317], [0.973, 8.064, 11.006], [8.424, 8.082, 16.404], [3.879, 8.978, 11.582], [6.57, 2.223, 10.32], [10.005, 4.196, 12.4], [0.056, 8.493, 7.373], [9.87, 8.713, 5.921], [7.629, 10.116, 11.884], [2.503, 8.071, 11.615], [7.824, 8.663, 11.276], [1.906, 5.354, 12.848], [9.028, 10.406, 12.704], [6.625, 3.548, 11.226], [9.252, 5.818, 6.37], [8.962, 2.128, 6.855], [4.821, 5.539, 11.191], [1.262, 10.312, 15.192], [9.746, 4.379, 5.726], [3.961, 7.389, 9.084], [6.796, 8.162, 7.631], [7.65, 5.815, 6.775], [4.055, 0.388, 8.211], [0.745, 3.134, 7.633], [3.65, 10.359, 10.776], [5.047, 6.738, 23.947], [1.582, 6.917, 21.81], [5.921, 5.641, 15.247], [5.106, 5.614, 20.039], [5.046, 2.854, 25.42], [6.644, 8.221, 21.388], [3.296, 4.15, 25.05], [5.28, 0.478, 20.17], [1.547, 2.855, 25.423], [6.798, 9.402, 25.048], [10.297, 0.372, 23.662], [6.796, 2.901, 23.466], [5.096, 6.91, 21.858], [5.049, 8.107, 25.418], [5.046, 10.547, 25.472], [5.145, 5.801, 18.045], [3.295, 2.9, 23.466], [-0.058, 8.204, 21.377], [3.297, 9.401, 25.048], [5.127, 4.142, 21.482], [6.794, 4.151, 25.05], [10.212, 2.913, 21.371], [3.455, 6.865, 19.983], [4.838, 9.428, 21.362], [3.297, 0.373, 23.659], [4.131, 9.229, 13.19], [8.545, 6.737, 23.948], [10.3, 8.151, 23.462], [1.545, 1.72, 21.803], [6.566, 7.148, 19.719], [10.297, 9.398, 25.049], [4.927, 10.316, 18.359], [3.298, 5.623, 23.661], [6.759, 4.342, 19.509], [5.06, 1.718, 21.814], [1.546, 6.737, 23.946], [8.548, 7.423, 21.711], [4.355, 6.972, 15.827], [2.5, 9.131, 19.567], [8.547, 8.106, 25.419], [8.546, 10.548, 25.477], [6.949, 3.121, 21.292], [0.083, 6.927, 19.826], [4.469, 4.362, 15.226], [10.298, 2.898, 23.468], [6.799, 3.192, 17.769], [1.455, 0.366, 20.141], [3.326, 2.999, 21.258], [7.064, 9.862, 20.383], [5.048, 1.488, 23.948], [3.298, 8.15, 23.464], [1.546, 5.296, 25.474], [5.046, 5.297, 25.475], [1.797, 5.748, 19.977], [1.547, 1.487, 23.95], [8.548, 2.856, 25.423], [3.31, 1.449, 19.897], [3.38, 4.348, 19.663], [8.543, 5.296, 25.476], [6.795, 5.623, 23.661], [1.336, 4.14, 21.109], [6.8, 8.151, 23.463], [1.546, 8.105, 25.417], [6.799, 0.375, 23.66], [1.548, 10.546, 25.476], [3.181, 8.331, 21.353], [10.296, 4.151, 25.052], [8.149, 1.728, 17.298], [1.506, 9.529, 21.769], [8.52, 1.747, 21.846], [8.549, 1.488, 23.951], [10.294, 5.623, 23.662], [0.994, 9.807, 13.63], [6.762, 1.851, 19.685], [0.186, 3.32, 14.809], [2.095, 2.992, 17.035], [2.045, 5.405, 15.457], [5.418, 8.174, 17.561], [7.989, 0.527, 15.189], [8.119, 7.183, 12.984], [2.649, 7.232, 14.36], [9.645, 4.217, 17.933], [0.124, 2.175, 17.287], [1.376, 0.375, 18.06], [2.702, 3.32, 14.151], [0.97, 8.441, 18.03], [7.185, 7.027, 16.433], [7.107, 4.394, 16.274], [10.543, 5.294, 16.183], [8.464, 2.305, 13.791], [6.601, 10.088, 13.177], [0.365, 1.684, 12.639], [1.664, 6.132, 18.002], [1.692, 8.897, 15.927], [8.488, 0.342, 19.115], [3.406, 4.787, 17.186], [3.429, 1.159, 17.291], [8.73, 4.226, 21.112], [8.592, 5.845, 19.181], [4.972, 2.726, 17.461], [10.344, 1.767, 19.688], [2.481, 0.877, 15.218]]}, "run_times": ["melt and quench of 2 cells with the learned potential PET-MAD, 64 runs (174 atoms): 2,532 to 4,941 s each on 4 vCPUs (AMD EPYC, Intel Xeon).", "r²SCAN relaxation in VASP, 127 runs (174 atoms): 2,236 to 8,205 s each on 16 vCPUs (AMD EPYC, Intel Xeon).", "HSE06 single point in VASP, 4 runs (174 atoms): 1,864 to 2,504 s each on 16 vCPUs (AMD EPYC, Intel Xeon)."]}